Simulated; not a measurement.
{"formula": "Ge4SeS3", "space_group": "P-1", "property": "a dopant's or impurity's charge states, levels and formation energy", "of": {"defect": "As on S's site", "site": ["S", "2i", 0.2966, 0.8087, 0.8512]}, "series": ["Guests on S's site in Ge4SeS3 (P-1)", "As on S's site in different crystals"], "results": {"r²SCAN+rVV10": {"method": {"name": "r²SCAN+rVV10 supercell at one k-point, searched from several starting structures in PBEsol, corrected for its size, and set against HSE06's band edges, with the energies of the states that are stable or nearly so from a larger supercell of 144 atoms at four k-points", "program": "VASP 6.6.1 for the supercells and the alignment of the band edges, and our DFT code for the host's permittivities, gap in HSE06 and competing phases, with our own scripts for the search, the relaxations and the size correction", "known_error": "As it's run here, 23 levels of single acceptors were 0.20 eV from measured ones on average, or 48% of their mean depth, and mostly too deep. It gave no value for 1 more, which may be the harder ones. The tests of the method as it's run here weren't blind: the calculation, and our rules for which values count, were refined after results on those cases had been seen, though nothing was fitted to them. With earlier builds and no larger supercell, a blind test missed our pass mark on 15 acceptors, whose depths were 0.20 eV from measured ones on average (75% of the mean depth), and mostly too large. Formation energies were checked only for 8 interstitial 3d metals in Si, and were 0.43 eV (16%) from measured ones on average, and mostly too low.", "formation_energies": "They are VASP's, all raised by 0.04 eV, which is our DFT code's difference from it on single points at a charge of −1, each with its own elements. That is because VASP's PAW files here are lighter."}, "values": {"host_band_gap_in_HSE06_eV": 1.62, "stable_charges": [1, -1], "further_charges_may_be_stable": true, "transition_levels": [{"charges": "+1/-1", "above_valence_band_eV": 0.11, "below_conduction_band_eV": 1.51}], "formation_energy_with_fermi_level_at_valence_band_top_eV": {"+2": 1.35, "+1": 1.16, "0": 1.28, "-1": 1.38}, "formation_energy_with_fermi_level_in_mid_gap_eV": 0.57, "growth_for_these_energies": {"favours_the_defect": "most", "chemical_potentials_from_elements_at_0_K_eV": {"As": -0.16, "S": -0.6}, "in_equilibrium_with": ["the phases into which the crystal would decompose, in its place", "solid GeAsS (structure by analogy)", "solid GeS₂ from the Materials Project"]}}, "bader_charges": {"method": "Bader's partition of r²SCAN+rVV10's density in our DFT code, on VASP's structures and spins, in units of e. They are usually much smaller than formal charges.", "by_the_cell's_charge": {"+1": {"guest": -0.24, "atom_that_it_replaces": -0.86, "nearest_neighbours": [{"element": "Ge", "count": 3, "mean_charge": 0.7, "in_the_perfect_crystal": 0.82}, {"element": "Se", "count": 1, "mean_charge": -0.54, "in_the_perfect_crystal": -0.68}]}, "−1": {"guest": -0.62, "atom_that_it_replaces": -0.86, "nearest_neighbours": [{"element": "Ge", "count": 4, "mean_charge": 0.67, "in_the_perfect_crystal": 0.83}]}}}, "second_code": {"method": "Our DFT code repeated the stable states in r²SCAN+rVV10 as single points on VASP's structures and spins, with its own PAW files and its own energies of the elements. It then searched each for a lower electronic state, with the spin free and the atoms held. The structures, the band edges, any change in a larger supercell and any hydrogen-like estimate are taken from the first calculation, so those aren't checked.", "levels_above_valence_band": {"(+1/−1)": {"VASP_eV": 0.11, "dft_eV": 0.11, "difference_as_percent_of_the_gap": 0.2}}, "formation_energy_from_the_elements_in_mid_gap": {"VASP_eV": 0.96, "dft_eV": 1.01, "difference_as_percent": 4.2}, "search_by_charge": {"+1": "It found no state more than 0.05 eV lower.", "−1": "It found no state more than 0.05 eV lower."}}}, "HSE06": {"method": {"name": "HSE06 supercell at one k-point, with the atoms relaxed from where r²SCAN+rVV10 left them after a search in PBEsol, and corrected for its size, with r²SCAN+rVV10's changes of energy in a larger supercell of 144 atoms at four k-points", "program": "Our DFT code, after the semilocal runs in VASP 6.6.1, with our own scripts for the search, the relaxations and the size correction", "known_error": "As it's run here, 22 levels of single acceptors were 0.12 eV from measured ones on average, or 29% of their mean depth. It gave no value for 2 more, which may be the harder ones. The tests of the method as it's run here weren't blind: the calculation, and our rules for which values count, were refined after results on those cases had been seen, though nothing was fitted to them."}, "values": {"host_band_gap_eV": 1.64, "stable_charges": [1, 0, -1], "transition_levels": [{"charges": "+1/0", "above_valence_band_eV": 0.11, "below_conduction_band_eV": 1.53}, {"charges": "0/-1", "above_valence_band_eV": 0.23, "below_conduction_band_eV": 1.41}], "capture_of_a_carrier": {"charge_before": 0, "captures": "electron", "zero_phonon_line_eV": 1.41, "relaxation_energy_eV": 0.2, "mean_phonon_energy_meV": 23, "huang_rhys_factor": 8.6, "classical_barrier_to_nonradiative_capture_eV": 1.88, "emission_peak_if_radiative_eV": 1.21, "emission_width_at_300_K_eV": 0.24}}}, "DD-RSH-CAM": {"method": {"name": "DD-RSH-CAM supercell at one k-point, with the atoms relaxed from where r²SCAN+rVV10 left them after a search in PBEsol, and corrected for its size, with r²SCAN+rVV10's changes of energy in a larger supercell of 144 atoms at four k-points", "program": "Our DFT code, after the semilocal runs in VASP 6.6.1, with our own scripts for the search, the relaxations and the size correction", "known_error": "As it's run here, 20 levels of single acceptors were 0.53 eV from measured ones on average, or 122% of their mean depth, and mostly too deep. We count that as a miss. It gave no value for 4 more, which may be the harder ones. The tests of the method as it's run here weren't blind: the calculation, and our rules for which values count, were refined after results on those cases had been seen, though nothing was fitted to them."}, "values": {"host_band_gap_eV": 1.57, "stable_charges": [1, 0, -1], "further_charges_may_be_stable": true, "transition_levels": [{"charges": "+1/0", "above_valence_band_eV": 0.1, "below_conduction_band_eV": 1.47}, {"charges": "0/-1", "above_valence_band_eV": 0.27, "below_conduction_band_eV": 1.31}], "capture_of_a_carrier": {"charge_before": 0, "captures": "electron", "zero_phonon_line_eV": 1.31, "relaxation_energy_eV": 0.18, "mean_phonon_energy_meV": 22, "huang_rhys_factor": 8.3, "classical_barrier_to_nonradiative_capture_eV": 1.73, "emission_peak_if_radiative_eV": 1.12, "emission_width_at_300_K_eV": 0.24}}}}, "formation_energy_from_the_elements_in_mid_gap": {"about": "The guest comes from its element at 0 K, and any atom that it replaces returns to its own, so no compound limits their chemical potentials. The Fermi level is in the middle of HSE06's gap, and each method has its own lowest charge there. The elements have r²SCAN's structures and magnetic orders in each method, but for weak moments and moves worth under 0.05 eV, and any change that r²SCAN found in a larger supercell is added in each. Unless it's noted otherwise, the r²SCAN and rev-vdW-DF2 values are VASP's, shifted by our DFT code's difference from it on single points in r²SCAN. The HSE06 value comes from the same code and supercells as its levels, with no dispersion forces. The rev-vdW-DF2 value comes from single points in VASP on r²SCAN's structures and spins, at each charge within 0.5 eV of the lowest in r²SCAN. HSE06's and rev-vdW-DF2's formation energies haven't been checked against measurements.", "r²SCAN+rVV10": {"program": "VASP, shifted towards our DFT code", "charge": -1, "energy_eV": 1.01}, "HSE06": {"program": "our DFT code", "charge": -1, "energy_eV": 0.98, "by_charge_with_fermi_level_at_valence_band_top_eV": {"+1": 1.46, "0": 1.57, "−1": 1.8}}, "rev-vdW-DF2": {"program": "VASP, shifted towards our DFT code", "charge": -1, "energy_eV": 1.04}, "agreement": {"on_the_sign": "they agree", "spread_eV": 0.06, "spread_as_percent_of_the_mean_size": 6}}, "explaining_quantities": {"about": "These are for the first supercell, and the charges that came out stable, except those whose energy is only an estimate. Each functional relaxes from the last one's structure, and stops once it's predicted to gain under 8 meV more (16 in r²SCAN, after its first step), so distances may be a few hundredths of an Å off its own minimum, or still the last one's. One k-point can split bonds that should be equal, by as much as 6% for a soft centre in a narrow gap, and so a splitting of that size doesn't show a real distortion. A guest's move off its site may be false too. Orbitals are Kohn–Sham ones at the supercell's one k-point, which misses the band edges, and count from that functional's own valence-band top with no correction for the cell's charge, so they aren't transition levels. The nearest atoms needn't all be bonded.", "host_band_edges_on_r²SCAN+rVV10's_structure_with_the_mean_potentials_aligned": {"r²SCAN+rVV10": {"valence_band_top_eV": 0.0, "conduction_band_bottom_eV": 1.24}, "HSE06": {"valence_band_top_eV": -0.19, "conduction_band_bottom_eV": 1.43}}, "host_static_permittivity_in_r²SCAN_principal_values": [16.8, 17.2, 20.9], "r²SCAN+rVV10": {"moments_and_shares": "within VASP's atomic spheres", "nearest_atoms_of_the_replaced_atom_Å": {"Ge": [2.44, 2.44, 2.44]}, "by_charge": {"+1": {"nearest_atoms_Å": {"Se": [2.53], "Ge": [2.53, 2.57, 2.64]}, "guest_off_its_site_Å": 0.6, "largest_move_of_a_host_atom_Å": 0.87, "the_cell's_moment_μB": 0, "highest_filled_orbital": {"eV": -0.13, "percent_on_the_guest": 7}, "lowest_empty_orbital": {"eV": 0.93, "percent_on_the_guest": 22}}, "-1": {"nearest_atoms_Å": {"Ge": [2.51, 2.51, 2.52, 2.93]}, "guest_off_its_site_Å": 0.2, "largest_move_of_a_host_atom_Å": 0.23, "the_cell's_moment_μB": 0, "highest_filled_orbital": {"eV": -0.05, "percent_on_the_guest": 10}, "lowest_empty_orbital": {"eV": 1.35, "percent_on_the_guest": 0}}}}, "HSE06": {"moments_and_shares": "Hirshfeld's and Voronoi's, in our DFT code", "nearest_atoms_of_the_replaced_atom_Å": {"Ge": [2.43, 2.43, 2.44]}, "by_charge": {"+1": {"nearest_atoms_Å": {"Se": [2.48], "Ge": [2.54, 2.58, 2.63]}, "guest_off_its_site_Å": 0.62, "largest_move_of_a_host_atom_Å": 0.87, "the_cell's_moment_μB": 0, "highest_filled_orbital": {"eV": -0.11, "percent_on_the_guest": 8}, "lowest_empty_orbital": {"eV": 1.44, "percent_on_the_guest": 18}}, "0": {"nearest_atoms_Å": {"Ge": [2.48, 2.5, 2.54, 3.08]}, "guest_off_its_site_Å": 0.19, "largest_move_of_a_host_atom_Å": 0.11, "the_cell's_moment_μB": 1, "moment_on_the_guest_μB": 0.15, "highest_filled_orbital": {"eV": -0.06, "percent_on_the_guest": 9}, "lowest_empty_orbital": {"eV": 0.38, "percent_on_the_guest": 13}}, "-1": {"nearest_atoms_Å": {"Ge": [2.51, 2.52, 2.52, 2.92]}, "guest_off_its_site_Å": 0.21, "largest_move_of_a_host_atom_Å": 0.24, "the_cell's_moment_μB": 0, "highest_filled_orbital": {"eV": -0.04, "percent_on_the_guest": 11}, "lowest_empty_orbital": {"eV": 1.75, "percent_on_the_guest": 1}}}}, "DD-RSH-CAM": {"moments_and_shares": "Hirshfeld's and Voronoi's, in our DFT code", "nearest_atoms_of_the_replaced_atom_Å": {"Ge": [2.44, 2.44, 2.44]}, "by_charge": {"+2": {"is_settled": false, "nearest_atoms_Å": {"Se": [2.46], "Ge": [2.55, 2.59, 2.67]}, "guest_off_its_site_Å": 0.76, "largest_move_of_a_host_atom_Å": 0.99, "the_cell's_moment_μB": 1, "moment_on_the_guest_μB": 0.11, "highest_filled_orbital": {"eV": -0.05, "percent_on_the_guest": 8}, "lowest_empty_orbital": {"eV": 0.46, "percent_on_the_guest": 10}}, "+1": {"nearest_atoms_Å": {"Se": [2.49], "Ge": [2.55, 2.59, 2.64]}, "guest_off_its_site_Å": 0.62, "largest_move_of_a_host_atom_Å": 0.88, "the_cell's_moment_μB": 0, "highest_filled_orbital": {"eV": -0.1, "percent_on_the_guest": 8}, "lowest_empty_orbital": {"eV": 1.41, "percent_on_the_guest": 18}}, "0": {"nearest_atoms_Å": {"Ge": [2.5, 2.51, 2.55, 3.08]}, "guest_off_its_site_Å": 0.18, "largest_move_of_a_host_atom_Å": 0.11, "the_cell's_moment_μB": 1, "moment_on_the_guest_μB": 0.14, "highest_filled_orbital": {"eV": -0.05, "percent_on_the_guest": 9}, "lowest_empty_orbital": {"eV": 0.45, "percent_on_the_guest": 12}}, "-1": {"nearest_atoms_Å": {"Ge": [2.53, 2.53, 2.53, 2.91]}, "guest_off_its_site_Å": 0.21, "largest_move_of_a_host_atom_Å": 0.24, "the_cell's_moment_μB": 0, "highest_filled_orbital": {"eV": -0.04, "percent_on_the_guest": 11}, "lowest_empty_orbital": {"eV": 1.7, "percent_on_the_guest": 1}}}}}, "structure": {"host": {"relaxed_in": "r²SCAN+rVV10", "relaxed_by": "our DFT code", "cell": {"a": 5.773, "b": 5.773, "c": 11.269, "alpha": 101.96, "beta": 101.63, "gamma": 101.46}, "sites": [["Ge", "2i", 0.1141, 0.2519, 0.1172], ["Ge", "2i", 0.2436, 0.6238, 0.6297], ["Ge", "2i", 0.2426, 0.8629, 0.371], ["Ge", "2i", 0.3783, 0.2491, 0.8775], ["Se", "2i", 0.299, 0.2985, 0.3499], ["S", "2i", 0.1939, 0.2135, 0.657], ["S", "2i", 0.2077, 0.6946, 0.1495], ["S", "2i", 0.2966, 0.8087, 0.8512]], "starting_structure": "an ordered model of a disordered alloy, made by putting other elements into a structure from the Materials Project or the Crystallography Open Database and relaxing it with the learned potential PET-OMat"}, "defect_in_r²SCAN+rVV10": {"supercell_vectors_Å": [[2.353, -11.303, 0.0], [-11.546, -0.059, -0.001], [-3.515, 2.827, -10.665]], "the_16_nearest_atoms_from_the_guest_by_charge_Å": {"+1": [["Se", -2.06, -0.04, -1.47], ["Ge", -1.79, -0.88, 1.56], ["Ge", 0.14, 2.49, 0.64], ["Ge", 1.06, -0.62, -2.33], ["S", -0.32, 2.94, -1.68], ["S", 1.0, -2.95, -1.75], ["Ge", 1.46, -3.21, 0.63], ["S", -1.85, -3.09, 0.53], ["S", 2.59, 2.72, 0.41], ["Se", 3.49, -0.13, -1.73], ["Ge", 3.82, -0.51, 0.78], ["Ge", -1.43, -3.25, -1.91], ["Ge", -2.62, 2.42, -1.91], ["S", -0.61, -1.7, 3.62], ["Ge", 1.84, -1.24, 3.39], ["S", 1.59, 1.18, 3.58]], "-1": [["Ge", -2.47, -0.39, 0.24], ["Ge", -0.17, 2.5, 0.17], ["Ge", 0.27, -0.33, -2.48], ["Ge", 1.1, -0.97, 2.54], ["Ge", 0.88, -3.09, 0.06], ["Ge", 3.21, -0.27, 0.12], ["S", 1.08, 1.43, 3.03], ["S", -1.24, -1.46, 3.03], ["S", 0.4, -2.76, -2.29], ["Se", 2.81, 0.06, -2.38], ["S", 2.22, 2.94, -0.17], ["S", -0.72, 2.92, -2.2], ["S", -2.44, -2.81, -0.17], ["Se", -2.97, -0.01, -2.27], ["Ge", -2.31, 1.78, 2.65], ["S", 3.27, -2.69, -0.18]]}}}, "notes": {"on all the methods": ["Charges from +3 to −1 were calculated, in a supercell of 64 atoms whose images lie 11.5 Å apart. There, at one mean-value k-point, away from Γ, VASP relaxed 128 defect structures with PBEsol, and then, with r²SCAN+rVV10, the best at each charge that the defect held. A relaxation stops, often at its first step in the second functional, once it is predicted to gain under 4 meV more in the first or 8 meV in the second (16 after its first step), and that gain is counted. One that runs out of steps may have up to 50 meV left. The size correction (after Kumagai and Oba) uses a static permittivity of 17 to 21 by axis. Of the structures in PBEsol, 32 began from random distortions on the reported site, at charges of +2, +1, 0 and −1, and eight of these came to no usable end. Where PBEsol left other forms near the best there, the lowest few were relaxed in r²SCAN+rVV10 too. Last, five in PBEsol began from the best structure of a nearby charge. That stage found no clearly lower state that is counted. Each of three sites of S had its own search through the charges. The numbers here are for the site S3, on which the defect costs least in r²SCAN+rVV10, to within 0.05 eV, at a charge of +1.", "The levels on the other sites are only for information, and are from r²SCAN+rVV10's energies in the first supercell, counted from HSE06's valence-band top. On S2 it costs 0.04 eV less in mid-gap, and has (+1/−1) at 0.09 eV. On S1 it costs 0.02 eV more in mid-gap, and has (0/−1) at 0.12 eV.", "Only the nearest neighbours are listed, so longer bonds may be left out.", "An element's sites are numbered in the order in which the structure lists them.", "Every value leaves out spin–orbit coupling, which in r²SCAN+rVV10 hardly changes the host's gap.", "The host was relaxed with its symmetry kept. On a coarser k-mesh that both codes took, VASP's gap with the supercell's PAW files differs from our DFT code's in HSE06 by +0.005 eV (+0.3%), and in DD-RSH-CAM by +0.045 eV (+2.9%). The conduction-band bottom is set by our DFT code's gap, so depths below it from VASP's cells would change by as much against VASP's own.", "DD-RSH-CAM's share of exact exchange comes from the electronic permittivity in r²SCAN, and wasn't made self-consistent. Fitted to the screening in the random-phase approximation on r²SCAN's bands, its inverse range is 1.26 Å⁻¹.", "The search can still miss a lower structure. In 91 settled defects of a random sample, twelve further random starting structures at each charge that they held lowered the least energy at some Fermi level by over 0.1 eV in 11, in r²SCAN's first supercell. The median of those falls was 0.4 eV (17% of the gap), and the largest 1.9 eV. Counting unstable charges too, 27 of 424 states fell by over 0.1 eV. This record's values include no such further random structures.", "To scale any error here, 0.1 eV is 6.2% of this crystal's gap in HSE06. The tests and other runs of ours that the methods' notes cite mostly used earlier builds of the programs."], "on r²SCAN+rVV10": ["Aligned by the mean electrostatic potential, HSE06's valence-band top lies 0.19 eV below r²SCAN+rVV10's, and its conduction-band bottom 0.19 eV above r²SCAN+rVV10's, whose gap is 1.24 eV with the supercell's settings. Unless it is said below, a deep level stays put while those edges move, so its depth changes by that edge's shift.", "With r²SCAN+rVV10, VASP also relaxed the states that are stable or nearly so in a larger supercell, of 144 atoms whose images lie 15.3 Å apart, and corrected them likewise. That changed their energies by +0.04 eV at +2, +0.07 eV at +1, −0.03 eV at 0 and −0.01 eV at −1. In that cell they and the perfect crystal were last relaxed with four k-points in place of one, which by itself changed their energies by up to 0.06 eV, except that a state with a trapped or a widely spread carrier kept one, and takes that change from a state without it. The results include those changes, while the structures are the first cell's. Any other charge takes the change of the nearest one that was repeated. Counting from the valence-band top, the first cell alone gave (+1/−1) at 0.15 eV.", "The level (+1/−1) takes more than one electron at once, but there the charge 0 lies 0.01 eV higher, so near that a negative U isn't shown.", "At a charge of −1, it has 4 Ge at 2.51 to 2.93 Å, where S had 3 Ge at 2.43 Å. At a charge of +1, it has 3 Ge at 2.53 to 2.64 Å and 1 Se at 2.53 Å, where S had 3 Ge at 2.43 Å, and lies 0.6 Å off the site, and one Ge atom has moved 0.9 Å off its site.", "These energies put the crystal 27 meV per atom above its competing phases of other formulas, which is within the functional's error, so it is taken as level with them, which narrows the chemical potentials' range or fixes them.", "With the Fermi level less than 0.24 eV below the conduction-band bottom its energy is below zero, so it would form until it had pushed the Fermi level back.", "At a charge of +3 and +2, where it isn't stable, the last carriers may be the band's own, which only so small a cell holds near the defect. The level (+1/−1) lies so near the valence-band top that the charge +1 may not be stable.", "The chemical potentials rest on energies at 0 K in r²SCAN+rVV10, by our DFT code, of the elements, the host and any competing phases, each relaxed within its symmetry and searched for lower magnetic states in small cells. Those phases were picked from lists of known and predicted crystals by earlier calculations and learned potentials' estimates, so one may have been missed. Unmeasured cells that seem to be only the host with a little of the guest weren't counted.", "The formation energy depends only on the difference between the two chemical potentials, and other pairs may give the same.", "The potentials depend on a compound of which our lists have no measured structure. If it isn't really so stable, the defect would usually cost less."], "on HSE06": ["Our DFT code then relaxed the perfect cell and five of the defect's structures in HSE06, on the same lattice but without dispersion forces. The perfect cell's atoms moved by up to 0.02 Å, which gained 0.02 eV, and the defect's structures were given the same moves beforehand. The valence-band top and the gap of 1.64 eV are HSE06's by our DFT code for the crystal's own cell, whose atoms were relaxed likewise, but on a k-mesh and with its symmetry kept. That widened the gap by 0.02 eV.", "At each structure's end our DFT code searched for a lower electronic state, with the net spin free. The atoms were held in that search, so it can miss a state that is lower only once they have moved. For the states that count it found none more than 0.03 eV lower.", "With r²SCAN+rVV10, VASP also relaxed the states that are stable or nearly so in a larger supercell, of 144 atoms whose images lie 15.3 Å apart, and corrected them likewise. That changed their energies by +0.04 eV at +2, +0.07 eV at +1, −0.03 eV at 0 and −0.01 eV at −1. In that cell they and the perfect crystal were last relaxed with four k-points in place of one, which by itself changed their energies by up to 0.06 eV, except that a state with a trapped or a widely spread carrier kept one, and takes that change from a state without it. HSE06 wasn't run in that cell, and its energies at those charges are given the same changes. Any other charge takes the change of the nearest one that was repeated.", "As the Fermi level rises through the gap, the defect's charge goes from +1 to 0, then −1. (+1/0) lies 0.11 eV above the valence-band top and 1.53 eV below the conduction-band bottom. (0/−1) lies 0.23 eV above the valence-band top and 1.41 eV below the conduction-band bottom.", "Counting from the valence-band top, the study from r²SCAN+rVV10's energies, in HSE06's gap of 1.62 eV on r²SCAN's structure, has (+1/−1) at 0.11 eV.", "At a charge of −1, it has 4 Ge at 2.51 to 2.92 Å, where S had 3 Ge at 2.43 Å. At a charge of 0, with one unpaired electron and 37% of the atoms' spin on one Ge, one As and one Se, it has 3 Ge at 2.48 to 2.54 Å, where S had 3 Ge at 2.43 Å. At a charge of +1, it has 1 Se at 2.48 Å and 3 Ge at 2.54 to 2.63 Å, where S had 3 Ge at 2.43 Å, and lies 0.6 Å off the site, and one Ge atom has moved 0.9 Å off its site.", "The defect's own relaxation in HSE06 gained 0.05 eV at +3, 0.03 eV at +2, 0.02 eV at +1, 0.01 eV at 0 and 0.01 eV at −1.", "At a charge of 0 the defect can capture an electron from the conduction-band bottom, which frees 1.41 eV. The atoms then move, by 3.0 amu^½ Å in mass-weighted distance, and give 0.20 eV to phonons, so the emission peaks at 1.21 eV. Of that relaxation, 0.06 eV is the correction for the cell's size, mostly for the ions' polarisation beyond it. The motion and its forces are only those within the cell. By the forces that set off that motion, the phonons' mean energy is 23 meV, and so the Huang–Rhys factor is 8.6. That makes the band 0.16 eV wide at half its height in the cold, and 0.24 eV at 300 K. The two states' parabolas cross 1.9 eV up, which is the classical barrier to capture without light. Any error in HSE06's gap passes into these energies. Stiff modes rule the phonons' mean energy, so the Huang–Rhys factor is a lower bound. This hybrid's light, as it's calculated here, wasn't checked against measurement. This capture's relaxation rests on one k-point in the first supercell, and has no usable check on more. ", "The charge 0 is stable by only 0.06 eV, which is within this method's error, so it may not be stable at all. The level (+1/0) lies so near the valence-band top that the charge +1 may not be stable."], "on DD-RSH-CAM": ["Our DFT code then relaxed the perfect cell and five of the defect's structures in DD-RSH-CAM, on the same lattice but without dispersion forces. The perfect cell's atoms moved by up to 0.01 Å, which gained 0.01 eV, and the defect's structures were given the same moves beforehand. The valence-band top and the gap of 1.57 eV are DD-RSH-CAM's by our DFT code for the crystal's own cell, whose atoms were relaxed likewise, but on a k-mesh and with its symmetry kept. That widened the gap by 0.01 eV. DD-RSH-CAM's share of exact exchange falls from 100% at short range to 9% at long range, which is the inverse of the crystal's electronic permittivity, and is half way between at 0.4 Å.", "A carrier is widely spread in the hybrid. In so small a cell such a hole's exchange with itself and the size correction tend to make its level too deep, and it may really be shallow. The levels beside a charge of +2 aren't settled.", "A charge of +2 isn't counted, since its last carriers are probably the band's own, which only so small a cell holds near the defect.", "At each structure's end our DFT code searched for a lower electronic state, with the net spin free. The atoms were held in that search, so it can miss a state that is lower only once they have moved. For the states that count it found none more than 0.03 eV lower.", "With r²SCAN+rVV10, VASP also relaxed the states that are stable or nearly so in a larger supercell, of 144 atoms whose images lie 15.3 Å apart, and corrected them likewise. That changed their energies by +0.04 eV at +2, +0.07 eV at +1, −0.03 eV at 0 and −0.01 eV at −1. In that cell they and the perfect crystal were last relaxed with four k-points in place of one, which by itself changed their energies by up to 0.06 eV, except that a state with a trapped or a widely spread carrier kept one, and takes that change from a state without it. DD-RSH-CAM wasn't run in that cell, and its energies at those charges are given the same changes. Any other charge takes the change of the nearest one that was repeated.", "As the Fermi level rises through the gap, the defect's charge seems to go from +2 to +1, then 0, then −1. (+2/+1) isn't settled, and came out 0.01 eV above the valence-band top and 1.56 eV below the conduction-band bottom. (+1/0) lies 0.10 eV above the valence-band top and 1.47 eV below the conduction-band bottom. (0/−1) lies 0.27 eV above the valence-band top and 1.31 eV below the conduction-band bottom.", "Counting from the valence-band top, the study from r²SCAN+rVV10's energies, in HSE06's gap of 1.6 eV, has (+1/−1) at 0.11 eV. That puts (+1/−1) 1.51 eV below HSE06's conduction-band bottom.", "At a charge of −1, it has 4 Ge at 2.53 to 2.91 Å, where S had 3 Ge at 2.43 Å. At a charge of 0, with one unpaired electron and 33% of the atoms' spin on one As, one Ge and one Se, it has 3 Ge at 2.50 to 2.55 Å, where S had 3 Ge at 2.43 Å. At a charge of +1, it has 1 Se at 2.49 Å and 3 Ge at 2.55 to 2.64 Å, where S had 3 Ge at 2.43 Å, and lies 0.6 Å off the site, and one Ge atom has moved 0.9 Å off its site. At a charge of +2, with one unpaired electron and 50% of the atoms' spin on one As, three Ge and two S, it has 1 Se at 2.46 Å and 3 Ge at 2.55 to 2.67 Å, where S had 3 Ge at 2.43 Å, and lies 0.8 Å off the site, and one Ge atom has moved 1.0 Å off its site.", "The defect's own relaxation in DD-RSH-CAM gained 0.04 eV at +3, 0.02 eV at +2, 0.02 eV at +1, 0.01 eV at 0 and 0.02 eV at −1. At a charge of +2 a carrier has a wide orbital, which in so small a cell gains up to 0.15 eV too much by exchange with itself, so it may be bound that much less.", "At a charge of 0 the defect can capture an electron from the conduction-band bottom, which frees 1.31 eV. The atoms then move, by 2.9 amu^½ Å in mass-weighted distance, and give 0.18 eV to phonons, so the emission peaks at 1.12 eV. Of that relaxation, 0.06 eV is the correction for the cell's size, mostly for the ions' polarisation beyond it. The motion and its forces are only those within the cell. By the forces that set off that motion, the phonons' mean energy is 22 meV, and so the Huang–Rhys factor is 8.3. That makes the band 0.15 eV wide at half its height in the cold, and 0.24 eV at 300 K. The two states' parabolas cross 1.7 eV up, which is the classical barrier to capture without light. Any error in DD-RSH-CAM's gap passes into these energies. Stiff modes rule the phonons' mean energy, so the Huang–Rhys factor is a lower bound. This hybrid's light, as it's calculated here, wasn't checked against measurement. This capture's relaxation rests on one k-point in the first supercell, and has no usable check on more. ", "That near the valence-band top, and at so high a charge, (+2/+1) may not lie in the gap at all, given the error of the correction for the cell's size.", "The charge 0 is stable by only 0.09 eV, which is within this method's error, so it may not be stable at all."]}, "run_times": ["HSE06 single point, with a search for lower states, in our DFT code, 2 runs (64 atoms): 176 to 221 s each on 8 vCPUs (AMD EPYC, Intel Xeon).", "HSE06 relaxation, with a search for lower states, in our DFT code, 6 runs (64 atoms): 109 to 2,032 s each on 8 vCPUs (AMD EPYC, Intel Xeon).", "HSE06 band edges of the host in our DFT code, 2 runs (16 atoms): 18 to 26 s each on 16 vCPUs (AMD EPYC).", "HSE06 relaxation of the host's own cell in our DFT code (16 atoms): 64 s on 8 vCPUs (Intel Xeon).", "DD-RSH-CAM single point, with a search for lower states, in our DFT code, 2 runs (64 atoms): 231 to 337 s each on 8 vCPUs (AMD EPYC, Intel Xeon).", "DD-RSH-CAM relaxation, with a search for lower states, in our DFT code, 6 runs (64 atoms): 144 to 1,223 s each on 8 vCPUs (AMD EPYC, Intel Xeon).", "DD-RSH-CAM band edges of the host in our DFT code, 2 runs (16 atoms): 22 to 32 s each on 16 vCPUs (AMD EPYC).", "DD-RSH-CAM relaxation of the host's own cell in our DFT code (16 atoms): 215 s on 8 vCPUs (Intel Xeon).", "HSE06 single point of a reference in our DFT code, 2 runs (2 to 32 atoms): 28 to 44 s each on 8 vCPUs (AMD EPYC).", "r²SCAN+rVV10 single point, with a search for lower states, in our DFT code, 3 runs (64 atoms): 82 to 96 s each on 8 vCPUs (AMD EPYC, Intel Xeon).", "r²SCAN+rVV10 single point of a reference in our DFT code, 2 runs (2 to 32 atoms): 7 to 9 s each on 8 vCPUs (Intel Xeon)."]}